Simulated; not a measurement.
{"formula": "Zr3Co2PdAl3", "space_group": "P-62m", "property": "magnetic moments under pressure", "method": {"name": "r²SCAN, from cells of slightly less and more volume with the shape and atoms relaxed, at 0 K", "program": "dft", "known_error": "In our tests of r²SCAN on three strongly magnetic metals, the net moment's fall with pressure was within 12% of the measured one in two of them, but three times too small in YFe₂, and in 29 crystals whose d ln m/d ln V was 1 or more, another meta-GGA found no magnetic order in half, and typically differed by a factor of two in the rest."}, "notes": ["The remaining notes are on the crystal's structure and ground state.", "r²SCAN puts the magnetic metals Cr, Fe and Co too low in energy beside many of their compounds, so one that has been made can seem unstable, most of all where that element is among its competing phases.", "r²SCAN can give a metal moments that are too large, or that the real one lacks, and can choose the wrong order."], "structure": {"cell": {"a": 7.107, "c": 3.39}, "sites": [["Zr", "3f", 0.4111, 0, 0], ["Co", "2d", "1/3", "2/3", 0.5], ["Pd", "1a", 0, 0, 0], ["Al", "3g", 0.7356, 0, 0.5]], "relaxed_in": "r²SCAN", "starting_structure": "a calculated one from the Open Quantum Materials Database"}, "values": {"log_moment_slope_with_log_volume": 2.36, "hydrostatic_bulk_modulus_GPa": 140}, "ground_state": {"method": "r²SCAN", "program": "dft", "energy_above_hull_meV_per_atom": 2, "magnetic_order": "antiferromagnetic"}, "notes_on_the_results": {"notes": ["With 2% less and more volume (steps of 0.02 in ln V), and the shape and atoms relaxed, in the same magnetic order, the pressure changes by +2.91 and −2.68 GPa, which is a bulk modulus of 140 GPa. Each 1% of volume changes a by 0.30% and c by 0.40%.", "The integral of the spin density's size, which is 0.34 μB per atom, changes by −4.75% when squeezed and by +4.68% when stretched, so d ln m/d ln V is 2.36."]}, "run_times": {"this_property": ["r²SCAN relaxation in a fixed cell, 7 runs (9 atoms, 735 k-points, spin-polarised): from 17 s (1 step) to 32 s (4 steps) on 16 vCPUs (AMD EPYC), summing to 2.7 min."]}}